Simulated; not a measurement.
{"defect": "a vacancy of N", "passivant": "2 H", "place": "1.5 Å into the GaN from interface 1, the Ga face, (0001), of GaN under Al₂O₃", "stack": "Al₂O₃ on GaN(0001)", "series": ["the passivants of one N vacancy (at N124, a vacancy of N) in a stack of Al₂O₃ on GaN(0001), by the passivant", "2 H at the N vacancy of GaN in a stack of Al₂O₃ on GaN(0001), by its depth at interface 1, the Ga face, (0001), of GaN under Al₂O₃"], "model": "The clean cell has 285 atoms and is 11.5 × 11.5 Å in the plane. It repeats 13 Å of GaN and 11 Å of amorphous Al₂O₃, with no vacuum. The cell is a periodic stack of 13 Å of GaN(0001), at its own r²SCAN lattice in the plane, and 11 Å of amorphous Al₂O₃, of about 3.2 g/cm³. The channel's two faces have 14 Ga–O, 12 N–Al, 3 N–H and 1 Ga–H bonds. The film has just enough oxygen to close every shell. The learned potentials NEP89 and PET-MAD melted the film and cooled it over about 110 ps, with restraints that kept the faces' chosen bonds, the layers and a small dipole, and hindered its crystallising. It was chosen from several such quenches for a clean gap and a weak field in the channel, in r²SCAN. r²SCAN made and undid 24 defects in it, to let it settle, and relaxed its atoms and its period. A real interface has many local structures, and this is only one model. The disorder of so small a cell leaves a built-in field of about 0.9 V/nm in the film, in HSE06, which shifts its levels with depth. The Al₂O₃ has partly ordered, following the crystal, with its O in five planes, so it is no true glass, though its band edges are taken as the glass's.", "method": "Plane-wave PAW DFT in our DFT code, with waves that fade out about a cutoff of 510 eV and end at 561, the one k-point (¼, ¼, ¼) and 0.01 eV of Gaussian smearing. The meta-GGA r²SCAN and the screened hybrid HSE06 each relaxed all the atoms, at a fixed lattice. The learned potential PET-MAD, which knows no charge, relaxed 86 starts of the bare defect and 64 with the passivant, and proposed their forms. Rough neutral single points, and then the relaxed states' orbitals, suggested which charges could be stable with the Fermi level between about -0.4 and 4.8 eV on HSE06's scale below. No charge past ±4 was tried, nor past ±2 in a cell that differs from the clean one only by an O atom or an added H. This case is an exception, as its search went on to +5. r²SCAN relaxed the likeliest forms, and any that were built by rule, with the charge +3, +2, +1, 0, −1, −2, −3 or −4 when bare and +5, +4, +3, +2, +1, 0, −1, −2, −3 or −4 with the passivant. In each charge that the bare defect or the passivated one held, it also relaxed any new form among the lowest two that another learned potential found from those forms and 32 or more distortions. For the bare and the passivated defect that search had two rounds, whose starts and forms are counted together, repeats included. The second had more and other distortions, and handed up to twice as many forms to r²SCAN. Since the first binding energies suggested that the two cells had settled differently, each was then also started from the other's stable states, with the passivant taken out or put in as ions. HSE06 relaxed the lowest of them, and further starts. Each charge's lowest state was then solved again with a free spin and a search for lower electronic states. A charge counts only if it stays at the defect, and its periodic images are removed by this study's own solution of Komsa and Pasquarello's model for layered dielectrics. The single points are only of the charges that HSE06 holds. So small a cell can't show a shallow level. A layer's band edges are calculated apart, in the same functional on a k-mesh, and lined up by the potential at its inner atoms. They are the bulk material's, and lack a thin layer's confinement, though a monolayer's are those of the lone sheet. A crystal's have r²SCAN's shift from spin–orbit coupling, which nothing else has, and a glass's lie in the tails of its bands. No energy has vibrations or temperature.", "known_errors": "Against 10 measured activation energies of H₂'s reaction with dangling bonds and of the H's loss, with zero-point terms, HSE06 was 0.35 eV off on average (16% of their size). That missed our marks, but beat predicting no change between like cases. The others' mean misses were: HISS 0.36 eV (17%), r²SCAN 0.39 eV (18%). At the Si and Ge of a channel, its barriers counted from H₂ in the gas were on average 0.33 eV too low (21%), and its energies to free an H atom 0.48 eV too high (18%). Some of the measured barriers count from H₂ dissolved in the oxide, which could move that first error by 0.1 eV (6%) either way. Those are all in Si, SiGe, SiC or SiO₂, and no other material's, passivant's or step's energy was checked. r²SCAN's anharmonic X–H stretches were on average 2.6% from 12 measured ones, some of them on free surfaces. That failed our check, as it did no better between like cases than predicting no change. Against 10 measured levels of dangling bonds at Si and SiC under SiO₂, HSE06 was 0.58 eV off on average (28% of the gap). That failed our check, as it did no better between like cases than predicting no change. On Si its +1/0 levels were on average 0.31 eV too low (28%), and its 0/−1 levels 0.13 eV too high (12%). On SiC those of a C adatom over a second-layer C, which may not be the measured centre, were 2.01 eV too high (62%). On the hollow site, which was tried afterwards, its +1/0 level was 0.43 eV too low (13%), and its 0/−1 level 0.92 eV too high (28%). Against 46 measured levels of main-group defects in bulk crystals, placed in the middle of such stacks' channels, HSE06 gave a value for 43, and was 0.13 eV off on average (7% of the gap). That missed our marks, but beat predicting no change between like cases. Against 24 measured levels of transition metals placed likewise, HSE06 was 0.18 eV off on average (13% of the gap). That passed our check. Against 9 measured levels in insulators, which are less surely assigned, HSE06 gave a value for 7, and was 0.54 eV off on average (8% of the insulator's calculated gap), mostly too low. That missed our marks, but beat predicting no change between like cases. Against 36 measured valence offsets at insulators, HSE06 was 0.73 eV off on average (36% of their size), mostly too low. That missed our marks, but beat predicting no change between like cases. HSE06's isotropic hyperfine couplings were a median of 22% from 9 measured ones. That missed our marks, but beat predicting no change between like cases. This stack's HSE06 barrier for holes from GaN into amorphous Al₂O₃, at its (0001) face, is 0.65 eV (60%) under the median of 5 laboratories' measurements, which span 1.4 eV. This stack's HSE06 barrier for holes from GaN into amorphous Al₂O₃, at its (000-1) face, is 0.56 eV (28%) under one laboratory's measurement. This stack's HSE06 barrier for electrons from GaN into amorphous Al₂O₃, at its (0001) face, is 0.40 eV (18%) under one laboratory's measurement. A 4×4 k-mesh moved r²SCAN's formation energies of seven defects by up to 0.03 eV (about 1%) in a stack on Si that is 12 Å wide, and a Si vacancy's by 0.18 eV (about 5%) in one of 11 Å. The search for forms had one round unless the method says two, and it can miss a lower one, above all in a glass. After one round, a harder search put some charge over 0.1 eV lower in r²SCAN in 18 of 70 random defects, by 0.55 eV on average (19% of those formation energies) and up to 1.3. After two, a third round did so in 8 of 50 others, by 0.47 eV on average (23% of those formation energies) and up to 1.0. A state with fewer than two unpaired electrons had our DFT code's light search for lower electronic states, and its standard one lowered none of 180 such states. In 139 defects, VASP's r²SCAN levels on the same structures differed by 0.02 eV on average (0.8% of the first layer's HSE06 gap). In 73 cases drawn at random, a wider search from another seed found a passivated form over 0.1 eV lower in r²SCAN for 21, by up to 3.44 eV (74% of its binding energy). In 69 cases, VASP's r²SCAN binding energy on the same structures differed by 0.03 eV on average (0.5%).", "notes": ["In HSE06's charge +5 the passivant has left the vacancy's neighbours, and bonds only to O154 and O157. The stack's own O153 lies within 1.2 Å of the vacant site, so that charge's energies and levels aren't those of an open vacancy.", "In HSE06's charge +3 the passivant has left the vacancy's neighbours, and bonds only to O154 and O157. The stack's own O153 lies within 1.2 Å of the vacant site, so that charge's energies and levels aren't those of an open vacancy.", "This site's other passivants may count from the higher form, so their energies needn't compare with these.", "The lone interstitial: In HSE06's charge +1 it brings the new bonds N14–Ga59 and N74–H286. In HSE06's charge −1 it brings the new bonds Ga46–H286, Ga48–H286 and Ga58–H286.", "At a level outside the gap of GaN, one of the two charges would in time give its carrier to those bands. It stays at the defect here, since this thin cell's gap is wider or its own atoms hold it.", "Bare: In HSE06's charge +3, +2 and +1 a neighbouring O has moved into the vacant site and left its own, which makes another defect. So a level between such a charge and another joins two different defects.", "Bare: In HSE06's charge +3, +2 and +1 the stack has rebonded well beyond the defect, and an atom over 5 Å away has moved by over 1 Å. Its energy and levels include that rearrangement.", "With the passivant: In HSE06's charge +5 and +3 a neighbouring O has moved into the vacant site and left its own, which makes another defect. So a level between such a charge and another joins two different defects.", "With the passivant: In HSE06 these atoms have left their sites in the clean stack, by up to 1.8 Å: in charge +5, O154. The energies and levels of such a charge include that rearrangement.", "With the passivant: In HSE06's charge +5 and +3 the stack has rebonded well beyond the defect, and an atom over 5 Å away has moved by over 1 Å. Its energy and levels include that rearrangement.", "With the passivant: In HSE06 the far atoms' potential fits the model of charge −3 poorly, so its correction is less sure.", "With the passivant: In charge +5 it lies 0.2 Å into the amorphous Al₂O₃ from interface 1, the Ga face, (0001), of GaN under Al₂O₃.", "With the passivant: In charge +3 it lies 0.5 Å into the amorphous Al₂O₃ from interface 1, the Ga face, (0001), of GaN under Al₂O₃."], "conventions": "Edges, levels and orbitals count from each functional's own valence edge of GaN, where that layer comes nearest to the bare defect, though a lone interstitial inside that layer counts from the edge at its own place. A built-in field makes that edge vary with depth, which moves any energy that changes the charge. A binding energy is what it takes to remove the passivant, and a reaction energy is negative where passivation gives energy off. An energy at an edge or at mid-gap has the Fermi level there in GaN, and each defect in its lowest held charge. Atoms keep their numbers in the clean stack, added ones follow those, and z runs across the layers. Each near atom is at its periodic image nearest the defect, so a bond may cross the cell's edge. An IAO charge is an atom's charge in our DFT code's intrinsic atomic orbitals.", "band_edges_eV": {"HSE06": {"GaN": {"valence": 0.0, "conduction": 3.21}, "amorphous Al₂O₃": {"valence": -0.41, "conduction": 5.03}}, "HISS": {"GaN": {"valence": 0.0, "conduction": 4.06}, "amorphous Al₂O₃": {"valence": -0.65, "conduction": 5.86}}, "TASK": {"GaN": {"valence": 0.0, "conduction": 3.11}, "amorphous Al₂O₃": {"valence": -0.26, "conduction": 5.86}}, "r²SCAN": {"GaN": {"valence": 0.0, "conduction": 2.36}, "amorphous Al₂O₃": {"valence": -0.14, "conduction": 4.23}}, "G₀W₀ from HSE06, in the bulk crystal, on HSE06's scale, with no like correction to the defect's levels": {"known_error": "G₀W₀'s edges aren't shown to be better than the hybrids'. It has no vertex terms or vibrations, its gap of Si is 1.41 eV, or 26% over the 1.12 measured at room temperature, and a start from r²SCAN made seven crystals' gaps 6 to 15% narrower.", "GaN": {"valence": -0.8, "conduction": 3.11}}}, "binding_energy_eV": {"against 2 free H atoms": {"with both in charge +3": {"HSE06": 3.8, "HISS": 3.65, "r²SCAN": 3.9}, "with both in charge +2": {"HSE06": 3.55, "HISS": 3.67, "r²SCAN": 3.65}, "with both in charge +1": {"HSE06": 3.34, "HISS": 3.43, "r²SCAN": 3.62}, "with both in charge 0": {"HSE06": 4.1, "HISS": 4.3, "r²SCAN": 4.29}, "with both in charge −1": {"HSE06": 4.21, "HISS": 4.31, "r²SCAN": 4.42}, "with both in charge −2": {"HSE06": 4.5, "HISS": 4.65, "r²SCAN": 4.63}, "with both in charge −3": {"HSE06": 4.77, "HISS": 4.73, "r²SCAN": 4.93}, "at the valence edge": {"HSE06": 6.61, "HISS": 7.46, "r²SCAN": 5.42}, "at mid-gap": {"HSE06": 3.8, "HISS": 3.65, "r²SCAN": 3.73}, "at the conduction edge": {"HSE06": 3.98, "HISS": 4.31, "r²SCAN": 3.79}}, "against 2 separate atoms of interstitial H, as found at one place 5.1 Å into the GaN": {"at mid-gap, where HSE06 gives that the charge +1": {"HSE06": 0.9, "r²SCAN": 1.05}, "at the conduction edge, where HSE06 gives that the charge −1": {"HSE06": 2.91, "r²SCAN": 3.02}}}, "reaction_energy_at_mid-gap_eV": {"exchanging atoms with H₂ molecules": {"r²SCAN": 0.94}}, "effect on the gap of GaN": {"bare, it has a deep level in the gap; with the passivant, it has a deep level in the gap, but in charge +5 and +3 the passivant has left the vacancy": ["HSE06", "HISS", "TASK", "r²SCAN"]}, "lowest_held_charges_as_the_Fermi_level_rises_through_that_gap": {"bare": {"HSE06": ["+3", "+1"], "HISS": ["+3", "+1", "−1"], "TASK": ["+3", "+1", "−1"], "r²SCAN": ["+3", "+1"]}, "passivated": {"HSE06": ["+5", "+3", "+1", "−1"], "HISS": ["+5", "+3", "+1", "−1"], "TASK": ["+5", "+3", "+1", "−1"], "r²SCAN": ["+5", "+3", "+1", "−1"]}}, "charge_transition_levels_eV": {"bare": {"+3/+2, which are never the lowest together in HSE06": {"HSE06": 2.5, "HISS": 3.17, "TASK": 1.88, "r²SCAN": 1.79}, "+3/+1": {"HSE06": 1.71, "HISS": 2.2, "TASK": 1.23, "r²SCAN": 1.09}, "+2/+1, which are never the lowest together in HSE06": {"HSE06": 0.92, "HISS": 1.23, "TASK": 0.58, "r²SCAN": 0.4}, "+1/0, which are never the lowest together in HSE06": {"HSE06": 3.91, "HISS": 4.55, "TASK": 3.39, "r²SCAN": 3.2}, "+1/−1": {"HSE06": 3.32, "HISS": 3.9, "TASK": 2.84, "r²SCAN": 2.68}, "0/−1, which are never the lowest together in HSE06": {"HSE06": 2.74, "HISS": 3.24, "TASK": 2.29, "r²SCAN": 2.16}, "−1/−2, which are never the lowest together in HSE06": {"HSE06": 4.12, "HISS": 4.79, "TASK": 3.8, "r²SCAN": 3.42}, "−1/−3": {"HSE06": 4.09, "HISS": 4.6, "TASK": 3.8, "r²SCAN": 3.46}, "−2/−3, which are never the lowest together in HSE06": {"HSE06": 4.05, "HISS": 4.42, "TASK": 3.79, "r²SCAN": 3.51}}, "passivated": {"+5/+3": {"HSE06": 1.4, "HISS": 1.9, "TASK": 0.93, "r²SCAN": 0.76}, "+3/+2, which are never the lowest together in HSE06": {"HSE06": 2.75, "HISS": 3.16, "TASK": 2.13, "r²SCAN": 2.05}, "+3/+1": {"HSE06": 1.95, "HISS": 2.31, "TASK": 1.13, "r²SCAN": 1.24}, "+2/+1, which are never the lowest together in HSE06": {"HSE06": 1.14, "HISS": 1.47, "TASK": 0.13, "r²SCAN": 0.43}, "+1/0, which are never the lowest together in HSE06": {"HSE06": 3.14, "HISS": 3.68, "TASK": 2.88, "r²SCAN": 2.52}, "+1/−1": {"HSE06": 2.89, "HISS": 3.45, "TASK": 2.44, "r²SCAN": 2.28}, "0/−1, which are never the lowest together in HSE06": {"HSE06": 2.63, "HISS": 3.22, "TASK": 2.0, "r²SCAN": 2.03}, "−1/−2, which are never the lowest together in HSE06": {"HSE06": 3.83, "HISS": 4.44, "TASK": 3.76, "r²SCAN": 3.21}, "−1/−3": {"HSE06": 3.81, "HISS": 4.39, "TASK": 3.61, "r²SCAN": 3.21}, "−2/−3, which are never the lowest together in HSE06": {"HSE06": 3.78, "HISS": 4.34, "TASK": 3.46, "r²SCAN": 3.21}}}, "agreement_of_the_functionals": {"spread_of_the_binding_energy_at_mid-gap": "0.15 eV, or 4% of HSE06's binding energy", "all_give_the_reaction_with_the_elements_one_sign": true}, "bare_at_mid-gap_in_HSE06": [{"charge": "+3", "net_spin_moment_mu_B": 0, "atoms": [{"atom": "Ga138", "bonds_angstrom": {"O154": 1.908, "N133": 1.917, "N123": 1.955, "O153": 1.981}, "bond_angles_degrees": [80.6, 101.2, 104.2, 108.3, 118.1, 142.7], "iao_charge": 1.0, "iao_charge_in_the_clean_stack": 0.92}, {"atom": "Ga139", "bonds_angstrom": {"N134": 1.943, "O151": 1.969, "N125": 2.006, "O153": 2.117, "O154": 2.142}, "iao_charge": 1.02, "iao_charge_in_the_clean_stack": 0.94}, {"atom": "Ga142", "bonds_angstrom": {"O157": 1.833, "N129": 1.896, "N128": 1.901, "O153": 1.98}, "bond_angles_degrees": [104.2, 105.2, 106.1, 113.2, 113.8, 114.2], "iao_charge": 1.0, "iao_charge_in_the_clean_stack": 0.93}, {"atom": "Ga109", "bonds_angstrom": {"N94": 1.902, "N97": 1.909, "N93": 1.919, "O153": 1.984}, "bond_angles_degrees": [105.0, 105.7, 106.5, 111.3, 113.5, 114.0], "iao_charge": 0.92, "iao_charge_in_the_clean_stack": 0.85}, {"atom": "Ga136", "bonds_angstrom": {"N135": 1.877, "N125": 1.892, "N121": 1.896}, "bond_angles_degrees": [116.2, 118.2, 119.2], "iao_charge": 0.94, "iao_charge_in_the_clean_stack": 0.94}, {"atom": "O151", "bonds_angstrom": {"Al275": 1.748, "Al230": 1.866, "Ga139": 1.969}, "bond_angles_degrees": [108.0, 114.7, 136.5], "iao_charge": -0.85, "iao_charge_in_the_clean_stack": -0.84}, {"atom": "O153", "bonds_angstrom": {"Ga142": 1.98, "Ga138": 1.981, "Ga109": 1.984, "Ga139": 2.117}, "bond_angles_degrees": [95.6, 109.0, 109.8, 111.0, 111.7, 118.8], "iao_charge": -0.7, "iao_charge_in_the_clean_stack": -0.86}, {"atom": "Al196", "bonds_angstrom": {"O152": 1.773, "O181": 1.802, "O163": 1.809, "O225": 1.819}, "bond_angles_degrees": [84.7, 98.0, 100.1, 105.1, 119.6, 144.0], "iao_charge": 1.35, "iao_charge_in_the_clean_stack": 1.33}], "distances_across_the_defect_angstrom": {"Ga138–Ga139": 3.04, "Ga138–Ga109": 3.24, "Ga142–Ga109": 3.27, "Ga138–Ga142": 3.28, "Ga139–Ga142": 3.34, "Ga139–Ga109": 3.53}, "new_bonds_angstrom": {"Ga109–O153": 1.98, "Ga138–O154": 1.91, "Ga139–O151": 1.97, "Ga139–O153": 2.12, "Ga142–O153": 1.98, "O155–Al213": 2.02, "O180–Al199": 2.12, "Al196–O225": 1.82, "Al211–O246": 1.8, "O212–Al228": 2.05, "Al253–O284": 1.83, "O267–Al276": 1.89}, "broken_bonds_angstrom": {"Ga136–O151": 3.06, "O153–Al196": 6.12, "O153–Al276": 4.2, "O154–Al275": 3.31, "Al189–O267": 2.42, "Al196–O234": 2.85, "O197–Al275": 2.92, "Al211–O267": 3.13, "O212–Al230": 2.41, "O225–Al252": 3.22, "Al231–O284": 2.97, "O246–Al253": 3.23}, "largest_move_of_a_host_atom_angstrom": {"within 5 Å": 3.31, "beyond": 1.29}, "included_correction_for_periodic_images_eV": 0.57}], "passivated_in_HSE06": [{"charge": "+5", "net_spin_moment_mu_B": 0, "atoms": [{"atom": "H286", "bonds_angstrom": {"O154": 0.979}, "iao_charge": 0.38}, {"atom": "H287", "bonds_angstrom": {"O157": 0.966}, "iao_charge": 0.41}, {"atom": "Ga138", "bonds_angstrom": {"N133": 1.904, "N123": 1.92, "O153": 1.969, "O154": 1.973}, "bond_angles_degrees": [89.7, 95.9, 108.5, 112.3, 115.2, 133.8], "iao_charge": 1.01, "iao_charge_in_the_clean_stack": 0.92}, {"atom": "Ga139", "bonds_angstrom": {"N125": 1.903, "N134": 1.906, "O151": 1.943, "O153": 2.028}, "bond_angles_degrees": [94.3, 103.7, 104.3, 114.4, 116.0, 124.2], "iao_charge": 1.01, "iao_charge_in_the_clean_stack": 0.94}, {"atom": "Ga142", "bonds_angstrom": {"N128": 1.877, "N129": 1.879, "O157": 1.944, "O153": 1.959}, "bond_angles_degrees": [101.1, 104.5, 108.9, 112.1, 114.7, 115.0], "iao_charge": 1.0, "iao_charge_in_the_clean_stack": 0.93}, {"atom": "Ga109", "bonds_angstrom": {"N94": 1.884, "N97": 1.893, "N93": 1.897, "O153": 2.247}, "bond_angles_degrees": [101.4, 104.4, 105.3, 114.1, 114.6, 115.0], "iao_charge": 0.91, "iao_charge_in_the_clean_stack": 0.85}, {"atom": "Ga136", "bonds_angstrom": {"N135": 1.867, "N121": 1.874, "N125": 1.887}, "bond_angles_degrees": [116.9, 117.4, 120.7], "iao_charge": 0.95, "iao_charge_in_the_clean_stack": 0.94}, {"atom": "O151", "bonds_angstrom": {"Al275": 1.766, "Al230": 1.878, "Ga139": 1.943}, "bond_angles_degrees": [105.6, 119.9, 133.8], "iao_charge": -0.84, "iao_charge_in_the_clean_stack": -0.84}], "distances_across_the_defect_angstrom": {"Ga142–Ga109": 3.26, "Ga138–Ga139": 3.29, "Ga138–Ga142": 3.29, "Ga138–Ga109": 3.32, "Ga139–Ga142": 3.38, "Ga139–Ga109": 3.5}, "new_bonds_angstrom": {"Ga109–O153": 2.25, "Ga138–O154": 1.97, "Ga139–O151": 1.94, "Ga139–O153": 2.03, "Ga142–O153": 1.96, "O154–H286": 0.98, "O155–Al213": 1.97, "O157–H287": 0.97, "Al196–O225": 1.83, "Al209–O260": 2.28, "Al211–O246": 1.77, "O212–Al228": 2.01, "Al214–O238": 2.02, "O217–Al276": 1.94, "Al253–O284": 1.83, "O267–Al276": 1.91}, "broken_bonds_angstrom": {"Ga136–O151": 3.26, "Ga139–O154": 3.02, "O153–Al196": 6.02, "O153–Al276": 4.42, "O154–Al275": 3.46, "Al189–O267": 2.3, "Al196–O234": 2.88, "O197–Al275": 2.92, "Al211–O267": 3.1, "O212–Al230": 2.57, "O225–Al252": 3.25, "Al231–O284": 2.92, "O246–Al253": 3.29}, "largest_move_of_a_host_atom_angstrom": {"within 5 Å": 3.15, "beyond": 1.3}, "included_correction_for_periodic_images_eV": 2.14}, {"charge": "+3", "net_spin_moment_mu_B": 0, "atoms": [{"atom": "H286", "bonds_angstrom": {"O154": 0.989}}, {"atom": "H287", "bonds_angstrom": {"O157": 0.965}, "iao_charge": 0.4}, {"atom": "Ga138", "bonds_angstrom": {"N123": 1.947, "N133": 1.968, "O153": 2.196, "Al276": 2.491}, "bond_angles_degrees": [95.6, 100.2, 103.3, 110.2, 110.5, 131.1], "iao_charge": 0.52, "iao_charge_in_the_clean_stack": 0.92}, {"atom": "Ga139", "bonds_angstrom": {"N134": 1.907, "N125": 1.912, "O153": 1.985, "O154": 2.03}, "bond_angles_degrees": [90.1, 104.0, 108.7, 111.9, 112.6, 125.4], "iao_charge": 1.0, "iao_charge_in_the_clean_stack": 0.94}, {"atom": "Ga142", "bonds_angstrom": {"N128": 1.87, "N129": 1.878, "O153": 1.94, "O157": 1.958}, "bond_angles_degrees": [100.3, 108.7, 109.1, 110.5, 111.3, 116.3], "iao_charge": 0.99, "iao_charge_in_the_clean_stack": 0.93}, {"atom": "Ga109", "bonds_angstrom": {"N94": 1.905, "N93": 1.906, "N97": 1.916, "O153": 2.048}, "bond_angles_degrees": [105.4, 105.8, 106.0, 112.4, 112.5, 114.0], "iao_charge": 0.91, "iao_charge_in_the_clean_stack": 0.85}, {"atom": "O153", "bonds_angstrom": {"Ga142": 1.94, "Ga139": 1.985, "Ga109": 2.048, "Ga138": 2.196}, "bond_angles_degrees": [105.0, 105.3, 110.5, 110.5, 112.5, 113.2], "iao_charge": -0.7, "iao_charge_in_the_clean_stack": -0.86}, {"atom": "Al196", "bonds_angstrom": {"O152": 1.759, "O225": 1.775, "O181": 1.785, "O163": 1.79}, "bond_angles_degrees": [86.9, 94.3, 103.8, 106.1, 118.0, 142.6], "iao_charge": 1.34, "iao_charge_in_the_clean_stack": 1.33}], "distances_across_the_defect_angstrom": {"Ga142–Ga109": 3.17, "Ga139–Ga142": 3.28, "Ga139–Ga109": 3.31, "Ga138–Ga139": 3.32, "Ga138–Ga142": 3.4, "Ga138–Ga109": 3.53}, "new_bonds_angstrom": {"Ga109–O153": 2.05, "Ga138–Al276": 2.49, "Ga139–O153": 1.98, "Ga142–O153": 1.94, "O154–H286": 0.99, "O155–Al213": 1.99, "O157–H287": 0.97, "Al178–O217": 2.04, "Al196–O225": 1.78, "O212–Al228": 2.06, "Al214–O238": 2.03}, "broken_bonds_angstrom": {"O153–Al196": 5.93, "O153–Al276": 3.48, "O154–Al275": 2.72, "Al196–O234": 3.19, "O212–Al230": 2.43, "O225–Al252": 2.94}, "largest_move_of_a_host_atom_angstrom": {"within 5 Å": 3.15, "beyond": 1.23}, "included_correction_for_periodic_images_eV": 0.92, "near_atoms_angstrom": {"O153": [-0.11, -0.02, -0.18], "Ga142": [1.7, 0.29], "Ga139": [-1.48, 1.23, 0.52], "Ga138": [-0.61, -1.97, 0.7], "Ga109": [-0.14, -0.06, -2.23], "O154": [-1.11, 0.59, 2.41], "O157": [1.92, 0.35, 2.23], "H287": [1.16, 0.75, 2.67], "N129": [2.04, 2.26, -0.22], "N128": [2.94, -0.79, -0.27], "N125": [-0.97, 2.92, -0.2], "N123": [0.75, -3.09, -0.14], "N97": [1.62, 0.47, -2.77], "N134": [-3.2, 0.66, -0.1], "N93": [-0.6, -1.84, -2.72], "N94": [-1.47, 1.21, -2.74], "Al276": [-0.84, -1.14, 3.03], "N133": [-2.39, -2.37, -0.06], "H286": [-0.96, 1.27, 3.1], "Ga143": [0.74, 3.52, 0.45], "Ga108": [0.74, -3.1, -2.13], "O152": [0.12, -4.76, 2.25], "O163": [-2.88, -4.29, 2.41], "Al196": [-1.35, -4.72, 3.22], "O181": [-0.31, -4.29, 4.61], "O225": [-2.06, 5.08, 3.77]}}, {"charge": "+2", "net_spin_moment_mu_B": 1, "atoms": [{"atom": "H286", "bonds_angstrom": {"O153": 0.973}, "iao_charge": 0.39}, {"atom": "H287", "bonds_angstrom": {"Ga142": 1.68}, "iao_charge": -0.15}, {"atom": "Ga138", "bonds_angstrom": {"O153": 1.903, "N133": 1.919, "N123": 1.924}, "bond_angles_degrees": [92.6, 102.1, 119.0], "iao_charge_in_the_clean_stack": 0.92}, {"atom": "Ga139", "bonds_angstrom": {"O154": 1.902, "N125": 1.954, "N134": 1.973, "O151": 2.08}, "bond_angles_degrees": [79.4, 79.5, 104.8, 106.4, 117.8, 147.9], "iao_charge": 0.96, "iao_charge_in_the_clean_stack": 0.94}, {"atom": "Ga142", "bonds_angstrom": {"H287": 1.68, "O157": 1.819, "N129": 1.893, "N128": 1.929}, "bond_angles_degrees": [102.3, 102.4, 104.9, 111.5, 114.9, 120.9], "iao_charge": 0.84, "iao_charge_in_the_clean_stack": 0.93}, {"atom": "Ga109", "bonds_angstrom": {"N94": 1.902, "N97": 1.916, "N93": 1.919}, "bond_angles_degrees": [110.6, 114.8, 116.2], "iao_charge": 0.75, "iao_charge_in_the_clean_stack": 0.85}, {"atom": "O153", "bonds_angstrom": {"H286": 0.973, "Al276": 1.783, "Ga138": 1.903}, "bond_angles_degrees": [105.5, 116.0, 136.3], "iao_charge": -0.74, "iao_charge_in_the_clean_stack": -0.86}, {"atom": "Al196", "bonds_angstrom": {"O225": 1.765, "O152": 1.788, "O181": 1.789, "O163": 1.797}, "bond_angles_degrees": [85.8, 94.1, 103.5, 107.5, 116.2, 145.1], "iao_charge": 1.34, "iao_charge_in_the_clean_stack": 1.33}], "distances_across_the_defect_angstrom": {"Ga138–Ga109": 2.89, "Ga138–Ga142": 3.39, "Ga142–Ga109": 3.48, "Ga139–Ga142": 3.5, "Ga138–Ga139": 3.54, "Ga139–Ga109": 3.86}, "new_bonds_angstrom": {"Ga139–O151": 2.08, "Ga142–H287": 1.68, "O153–H286": 0.97, "O155–Al213": 2.03, "Al178–O217": 2.13, "Al196–O225": 1.77, "O212–Al228": 2.11}, "broken_bonds_angstrom": {"O153–Al196": 3.35, "Al196–O234": 3.13, "O225–Al252": 3.03}, "largest_move_of_a_host_atom_angstrom": {"within 5 Å": 1.18, "beyond": 0.39}, "hirshfeld_spins": {"Ga138": 0.27, "Ga109": 0.18, "N93": 0.1, "H287": 0.06}, "hyperfine_couplings_MHz": [{"atom": "Ga138", "isotope": "Ga-69", "isotropic": 1485.3, "principal_values": [1411.9, 1414.7, 1629.4]}, {"atom": "Ga109", "isotope": "Ga-69", "isotropic": 266.4, "principal_values": [216.5, 217.8, 364.9]}, {"atom": "Ga142", "isotope": "Ga-69", "isotropic": 169.1, "principal_values": [157.0, 157.2, 192.9]}, {"atom": "H287", "isotope": "H-1", "isotropic": 109.8, "principal_values": [101.7, 105.3, 122.5]}], "localised_orbitals": [{"eV": 0.61, "spin": "up", "filling": 1.0, "share_on_the_near_atoms": 0.65, "largest_shares": {"Ga138": 0.23, "Ga109": 0.15, "H287": 0.13, "N93": 0.1}}, {"eV": 2.21, "spin": "down", "filling": 0.0, "share_on_the_near_atoms": 0.66, "largest_shares": {"Ga138": 0.23, "Ga109": 0.17, "H287": 0.13, "N93": 0.09}}, {"eV": 3.76, "spin": "up", "filling": 0.0, "share_on_the_near_atoms": 0.42, "largest_shares": {"H287": 0.1, "Ga139": 0.08, "Ga142": 0.06, "Ga138": 0.04}}, {"eV": 3.86, "spin": "down", "filling": 0.0, "share_on_the_near_atoms": 0.45, "largest_shares": {"H287": 0.11, "Ga139": 0.1, "Ga142": 0.07, "N134": 0.04}}], "included_correction_for_periodic_images_eV": 0.36}, {"charge": "+1", "net_spin_moment_mu_B": 0, "atoms": [{"atom": "H286", "bonds_angstrom": {"Ga138": 1.698, "Ga109": 1.755}, "bond_angles_degrees": [137.8], "iao_charge": -0.17}, {"atom": "H287", "bonds_angstrom": {"Ga142": 1.679, "Ga139": 1.797}, "bond_angles_degrees": [154.3], "iao_charge": -0.19}, {"atom": "Ga138", "bonds_angstrom": {"H286": 1.698, "O153": 1.834, "N123": 1.887, "N133": 1.893}, "bond_angles_degrees": [100.6, 102.0, 103.8, 106.3, 121.6, 124.2], "iao_charge": 0.87, "iao_charge_in_the_clean_stack": 0.92}, {"atom": "Ga139", "bonds_angstrom": {"H287": 1.797, "O154": 1.894, "N125": 1.925, "N134": 1.952}, "bond_angles_degrees": [85.6, 95.0, 106.9, 108.4, 128.4, 133.8], "iao_charge": 0.93, "iao_charge_in_the_clean_stack": 0.94}, {"atom": "Ga142", "bonds_angstrom": {"H287": 1.679, "O157": 1.806, "N129": 1.884, "N128": 1.926}, "bond_angles_degrees": [95.3, 100.9, 102.7, 112.9, 116.3, 128.1], "iao_charge": 0.87, "iao_charge_in_the_clean_stack": 0.93}, {"atom": "Ga109", "bonds_angstrom": {"H286": 1.755, "N94": 1.903, "N93": 1.906, "N97": 1.913}, "bond_angles_degrees": [88.7, 107.5, 110.8, 114.1, 116.4, 117.2], "iao_charge": 0.81, "iao_charge_in_the_clean_stack": 0.85}], "distances_across_the_defect_angstrom": {"Ga138–Ga109": 3.22, "Ga139–Ga142": 3.39, "Ga138–Ga139": 3.48, "Ga142–Ga109": 3.58, "Ga138–Ga142": 3.62, "Ga139–Ga109": 3.7}, "new_bonds_angstrom": {"Ga109–H286": 1.76, "Ga138–H286": 1.7, "Ga139–H287": 1.8, "Ga142–H287": 1.68}, "largest_move_of_a_host_atom_angstrom": {"within 5 Å": 0.28, "beyond": 0.14}, "localised_orbitals": [{"eV": 3.59, "spin": "both", "filling": 0.0, "share_on_the_near_atoms": 0.56, "largest_shares": {"H286": 0.08, "H287": 0.06, "Ga109": 0.05, "Ga138": 0.05}}, {"eV": 3.82, "spin": "both", "filling": 0.0, "share_on_the_near_atoms": 0.5, "largest_shares": {"Ga139": 0.08, "H287": 0.07, "Ga142": 0.06, "H286": 0.05}}, {"eV": 3.95, "spin": "both", "filling": 0.0, "share_on_the_near_atoms": 0.56, "largest_shares": {"H286": 0.09, "Ga138": 0.08, "Ga109": 0.06, "H287": 0.05}}], "included_correction_for_periodic_images_eV": 0.11}, {"charge": "0", "net_spin_moment_mu_B": 1, "atoms": [{"atom": "H286", "bonds_angstrom": {"Ga109": 1.633, "Ga138": 1.818}, "bond_angles_degrees": [135.4], "iao_charge": -0.13}, {"atom": "H287", "bonds_angstrom": {"Ga142": 1.646, "Ga139": 1.766}, "bond_angles_degrees": [153.4], "iao_charge": -0.16}, {"atom": "Ga138", "bonds_angstrom": {"H286": 1.818, "O153": 1.857, "N133": 1.917, "N123": 1.955}, "bond_angles_degrees": [93.6, 100.6, 101.8, 113.9, 116.2, 130.3], "iao_charge": 0.73, "iao_charge_in_the_clean_stack": 0.92}, {"atom": "Ga139", "bonds_angstrom": {"H287": 1.766, "O154": 1.941, "N134": 1.969, "N125": 1.999}, "bond_angles_degrees": [86.9, 93.9, 104.2, 109.2, 124.7, 140.9], "iao_charge": 0.8, "iao_charge_in_the_clean_stack": 0.94}, {"atom": "Ga142", "bonds_angstrom": {"H287": 1.646, "O157": 1.837, "N129": 1.9, "N128": 1.934}, "bond_angles_degrees": [91.4, 98.7, 106.5, 113.6, 113.7, 129.9], "iao_charge": 0.79, "iao_charge_in_the_clean_stack": 0.93}, {"atom": "Ga109", "bonds_angstrom": {"H286": 1.633, "N94": 1.928, "N97": 1.928, "N93": 1.937}, "bond_angles_degrees": [93.4, 109.3, 111.1, 111.6, 113.3, 117.0], "iao_charge_in_the_clean_stack": 0.85}], "distances_across_the_defect_angstrom": {"Ga138–Ga139": 3.09, "Ga138–Ga109": 3.19, "Ga139–Ga142": 3.32, "Ga142–Ga109": 3.44, "Ga138–Ga142": 3.52, "Ga139–Ga109": 3.56}, "new_bonds_angstrom": {"Ga109–H286": 1.63, "Ga138–H286": 1.82, "Ga139–H287": 1.77, "Ga142–H287": 1.65}, "largest_move_of_a_host_atom_angstrom": {"within 5 Å": 0.2, "beyond": 0.07}, "hirshfeld_spins": {"Ga138": 0.19, "Ga139": 0.14, "Ga142": 0.1, "Ga109": 0.07}, "hyperfine_couplings_MHz": [{"atom": "Ga138", "isotope": "Ga-69", "isotropic": 1273.2, "principal_values": [1224.0, 1228.4, 1367.0]}, {"atom": "Ga139", "isotope": "Ga-69", "isotropic": 810.8, "principal_values": [777.7, 779.6, 875.1]}, {"atom": "Ga142", "isotope": "Ga-69", "isotropic": 673.5, "principal_values": [641.8, 642.7, 736.1]}, {"atom": "Ga109", "isotope": "Ga-69", "isotropic": 294.9, "principal_values": [275.6, 276.4, 332.8]}], "localised_orbitals": [{"eV": 2.41, "spin": "up", "filling": 1.0, "share_on_the_near_atoms": 0.87, "largest_shares": {"Ga138": 0.15, "H286": 0.12, "Ga139": 0.11, "H287": 0.09}}, {"eV": 3.72, "spin": "down", "filling": 0.0, "share_on_the_near_atoms": 0.7, "largest_shares": {"Ga138": 0.11, "H286": 0.1, "Ga139": 0.09, "H287": 0.07}}, {"eV": 4.2, "spin": "up", "filling": 0.0, "share_on_the_near_atoms": 0.64, "largest_shares": {"H286": 0.09, "Ga139": 0.08, "Ga138": 0.08, "H287": 0.07}}, {"eV": 4.38, "spin": "down", "filling": 0.0, "share_on_the_near_atoms": 0.62, "largest_shares": {"H286": 0.08, "Ga139": 0.08, "H287": 0.07, "Ga138": 0.07}}], "included_correction_for_periodic_images_eV": 0.0}, {"charge": "−1", "net_spin_moment_mu_B": 0, "atoms": [{"atom": "H286", "bonds_angstrom": {"Ga139": 1.652, "Ga142": 1.724}, "bond_angles_degrees": [149.8], "iao_charge": -0.17}, {"atom": "H287", "bonds_angstrom": {"Ga142": 1.713, "Ga138": 1.869}, "bond_angles_degrees": [126.4], "iao_charge": -0.2}, {"atom": "Ga138", "bonds_angstrom": {"H287": 1.869, "O153": 1.903, "N123": 1.959, "N133": 2.031, "Ga109": 2.729}, "iao_charge": 0.63, "iao_charge_in_the_clean_stack": 0.92}, {"atom": "Ga139", "bonds_angstrom": {"H286": 1.652, "N125": 1.968, "N134": 1.969, "O154": 1.982}, "bond_angles_degrees": [82.0, 89.3, 99.8, 106.7, 128.8, 156.8], "iao_charge": 0.79, "iao_charge_in_the_clean_stack": 0.94}, {"atom": "Ga142", "bonds_angstrom": {"H287": 1.713, "H286": 1.724, "O157": 1.866, "N129": 1.972, "N128": 1.974}, "iao_charge": 0.8, "iao_charge_in_the_clean_stack": 0.93}, {"atom": "Ga109", "bonds_angstrom": {"N93": 1.979, "N94": 1.983, "N97": 2.013, "Ga138": 2.729}, "bond_angles_degrees": [78.1, 102.4, 106.5, 108.1, 124.8, 129.1], "iao_charge": 0.53, "iao_charge_in_the_clean_stack": 0.85}, {"atom": "O177", "bonds_angstrom": {"Al214": 1.781, "Al255": 1.885, "Al174": 2.172}, "bond_angles_degrees": [88.6, 129.8, 137.6], "iao_charge": -0.89, "iao_charge_in_the_clean_stack": -0.92}, {"atom": "Al200", "bonds_angstrom": {"O157": 1.776, "O162": 1.783, "O278": 1.842, "O232": 1.872, "O161": 1.944}, "iao_charge": 1.31, "iao_charge_in_the_clean_stack": 1.29}], "distances_across_the_defect_angstrom": {"Ga138–Ga109": 2.73, "Ga138–Ga139": 3.13, "Ga139–Ga109": 3.18, "Ga138–Ga142": 3.2, "Ga139–Ga142": 3.26, "Ga142–Ga109": 3.34}, "new_bonds_angstrom": {"Ga109–Ga138": 2.73, "Ga138–H287": 1.87, "Ga139–H286": 1.65, "Ga142–H286": 1.72, "Ga142–H287": 1.71, "Al174–O177": 2.17, "Al178–O217": 2.01}, "broken_bonds_angstrom": {"O177–Al200": 2.9}, "largest_move_of_a_host_atom_angstrom": {"within 5 Å": 0.63, "beyond": 0.4}, "localised_orbitals": [{"eV": 0.45, "spin": "both", "filling": 1.0, "share_on_the_near_atoms": 0.76, "largest_shares": {"H287": 0.17, "H286": 0.14, "N128": 0.09, "N125": 0.08}}, {"eV": 1.18, "spin": "both", "filling": 1.0, "share_on_the_near_atoms": 0.65, "largest_shares": {"Ga109": 0.22, "Ga138": 0.14, "N93": 0.07, "N133": 0.07}}, {"eV": 4.46, "spin": "both", "filling": 0.0, "share_on_the_near_atoms": 0.48, "largest_shares": {"Ga109": 0.08, "Ga139": 0.07, "Ga142": 0.06, "Ga138": 0.06}}], "included_correction_for_periodic_images_eV": 0.08}, {"charge": "−2", "net_spin_moment_mu_B": 1, "atoms": [{"atom": "H286", "bonds_angstrom": {"Ga142": 1.828, "Ga138": 1.904}, "bond_angles_degrees": [115.5], "iao_charge": -0.22}, {"atom": "H287", "bonds_angstrom": {"Ga142": 1.691, "Ga139": 1.7}, "bond_angles_degrees": [134.6], "iao_charge": -0.15}, {"atom": "Ga138", "bonds_angstrom": {"H286": 1.904, "O153": 1.915, "N123": 2.012, "N133": 2.046, "Ga109": 2.818, "Ga139": 2.831}, "iao_charge": 0.57, "iao_charge_in_the_clean_stack": 0.92}, {"atom": "Ga139", "bonds_angstrom": {"H287": 1.7, "N134": 2.006, "N125": 2.063, "O154": 2.067, "Ga138": 2.831}, "iao_charge": 0.64, "iao_charge_in_the_clean_stack": 0.94}, {"atom": "Ga142", "bonds_angstrom": {"H287": 1.691, "H286": 1.828, "O157": 1.923, "N128": 1.987, "N129": 1.989}, "iao_charge": 0.71, "iao_charge_in_the_clean_stack": 0.93}, {"atom": "Ga109", "bonds_angstrom": {"N94": 2.009, "N93": 2.009, "N97": 2.018, "Ga138": 2.818}, "bond_angles_degrees": [78.1, 103.6, 103.6, 106.7, 123.9, 130.2], "iao_charge": 0.48, "iao_charge_in_the_clean_stack": 0.85}, {"atom": "O177", "bonds_angstrom": {"Al255": 1.77, "Al214": 1.818, "Al174": 2.089}, "bond_angles_degrees": [91.7, 126.2, 135.3], "iao_charge": -0.89, "iao_charge_in_the_clean_stack": -0.92}, {"atom": "Al200", "bonds_angstrom": {"O157": 1.772, "O162": 1.779, "O278": 1.831, "O161": 1.908, "O232": 1.95}, "iao_charge": 1.3, "iao_charge_in_the_clean_stack": 1.29}], "distances_across_the_defect_angstrom": {"Ga138–Ga109": 2.82, "Ga138–Ga139": 2.83, "Ga139–Ga109": 3.09, "Ga139–Ga142": 3.13, "Ga142–Ga109": 3.14, "Ga138–Ga142": 3.16}, "new_bonds_angstrom": {"Ga138–Ga139": 2.83, "Ga138–H286": 1.9, "Ga139–H287": 1.7, "Ga142–H286": 1.83, "Ga142–H287": 1.69, "O155–Al228": 2.24, "Al174–O177": 2.09, "Al178–O217": 1.97, "O185–Al236": 2.08}, "broken_bonds_angstrom": {"O177–Al200": 3.01, "Al182–O239": 2.6, "O185–Al255": 2.91, "O237–Al240": 2.59}, "largest_move_of_a_host_atom_angstrom": {"within 5 Å": 0.75, "beyond": 0.64}, "hirshfeld_spins": {"Ga139": 0.15, "Ga109": 0.14, "Ga138": 0.12, "Ga142": 0.12}, "hyperfine_couplings_MHz": [{"atom": "Ga139", "isotope": "Ga-69", "isotropic": 1216.3, "principal_values": [1182.9, 1187.7, 1278.3]}, {"atom": "Ga109", "isotope": "Ga-69", "isotropic": 1040.2, "principal_values": [1003.8, 1014.4, 1102.3]}, {"atom": "Ga142", "isotope": "Ga-69", "isotropic": 869.5, "principal_values": [843.6, 847.8, 917.1]}, {"atom": "Ga138", "isotope": "Ga-69", "isotropic": 627.1, "principal_values": [593.3, 604.1, 683.9]}], "localised_orbitals": [{"eV": 0.69, "spin": "down", "filling": 1.0, "share_on_the_near_atoms": 0.76, "largest_shares": {"H286": 0.2, "H287": 0.12, "N125": 0.08, "N128": 0.08}}, {"eV": 1.19, "spin": "up", "filling": 1.0, "share_on_the_near_atoms": 0.66, "largest_shares": {"Ga109": 0.18, "Ga138": 0.13, "H287": 0.09, "N133": 0.07}}, {"eV": 1.44, "spin": "down", "filling": 1.0, "share_on_the_near_atoms": 0.68, "largest_shares": {"Ga109": 0.19, "Ga138": 0.15, "H287": 0.08, "N133": 0.07}}, {"eV": 3.16, "spin": "up", "filling": 1.0, "largest_shares": {"Ga109": 0.14, "Ga139": 0.12, "Ga138": 0.11, "Ga142": 0.09}}, {"eV": 4.28, "spin": "down", "filling": 0.0, "share_on_the_near_atoms": 0.39, "largest_shares": {"Ga109": 0.08, "Ga139": 0.06, "Ga138": 0.06, "Ga142": 0.05}}], "included_correction_for_periodic_images_eV": 0.3}, {"charge": "−3", "net_spin_moment_mu_B": 0, "atoms": [{"atom": "H286", "bonds_angstrom": {"Ga142": 1.908, "Ga138": 1.94}, "bond_angles_degrees": [108.8], "iao_charge": -0.22}, {"atom": "H287", "bonds_angstrom": {"Ga142": 1.701, "Ga139": 1.709}, "bond_angles_degrees": [125.4], "iao_charge": -0.14}, {"atom": "Ga138", "bonds_angstrom": {"O153": 1.92, "H286": 1.94, "N133": 2.049, "N123": 2.068, "Ga139": 2.61}, "iao_charge": 0.52, "iao_charge_in_the_clean_stack": 0.92}, {"atom": "Ga139", "bonds_angstrom": {"H287": 1.709, "N134": 2.043, "O154": 2.106, "N125": 2.209, "Ga138": 2.61}, "iao_charge": 0.53, "iao_charge_in_the_clean_stack": 0.94}, {"atom": "Ga142", "bonds_angstrom": {"H287": 1.701, "H286": 1.908, "N128": 2.005, "O157": 2.006, "N129": 2.009}, "iao_charge": 0.63, "iao_charge_in_the_clean_stack": 0.93}, {"atom": "Ga109", "bonds_angstrom": {"N97": 2.034, "N94": 2.053, "N93": 2.063}, "bond_angles_degrees": [98.5, 103.2, 105.5], "iao_charge": 0.42, "iao_charge_in_the_clean_stack": 0.85}, {"atom": "O177", "bonds_angstrom": {"Al255": 1.764, "Al214": 1.858, "Al174": 2.062}, "bond_angles_degrees": [92.3, 126.0, 135.6], "iao_charge": -0.89, "iao_charge_in_the_clean_stack": -0.92}, {"atom": "Al200", "bonds_angstrom": {"O157": 1.76, "O162": 1.781, "O278": 1.838, "O161": 1.897, "O232": 1.97}, "iao_charge": 1.3, "iao_charge_in_the_clean_stack": 1.29}], "distances_across_the_defect_angstrom": {"Ga138–Ga139": 2.61, "Ga142–Ga109": 2.86, "Ga138–Ga109": 2.9, "Ga139–Ga142": 3.03, "Ga139–Ga109": 3.05, "Ga138–Ga142": 3.13}, "new_bonds_angstrom": {"Ga138–Ga139": 2.61, "Ga138–H286": 1.94, "Ga139–H287": 1.71, "Ga142–H286": 1.91, "Ga142–H287": 1.7, "O155–Al228": 2.27, "Al174–O177": 2.06, "Al178–O217": 1.96, "O185–Al236": 2.01}, "broken_bonds_angstrom": {"O177–Al200": 2.98, "Al182–O239": 2.62, "O185–Al255": 3.0, "Al196–O234": 2.58, "O237–Al240": 2.58, "O267–Al275": 2.46}, "largest_move_of_a_host_atom_angstrom": {"within 5 Å": 0.76, "beyond": 0.67}, "localised_orbitals": [{"eV": 1.04, "spin": "both", "filling": 1.0, "share_on_the_near_atoms": 0.76, "largest_shares": {"H286": 0.22, "N125": 0.1, "H287": 0.09, "N129": 0.08}}, {"eV": 1.68, "spin": "both", "filling": 1.0, "share_on_the_near_atoms": 0.7, "largest_shares": {"Ga109": 0.16, "H287": 0.13, "Ga138": 0.12, "Ga139": 0.07}}, {"eV": 3.23, "spin": "both", "filling": 1.0, "share_on_the_near_atoms": 0.73, "largest_shares": {"Ga109": 0.15, "Ga139": 0.12, "Ga138": 0.11, "Ga142": 0.1}}], "included_correction_for_periodic_images_eV": 0.76}], "hydrogen's_vibrations_in_r²SCAN": {"charge": "+3", "stretches_with_only_that_bond's_atoms_moving_per_cm": [{"bond": "O157–H287", "length_angstrom": 0.969, "with_H": {"harmonic": 3700, "anharmonic_fundamental": 3527}, "with_D": {"harmonic": 2694, "anharmonic_fundamental": 2601}}], "harmonic_modes_of_its_H_with_all_other_atoms_held_per_cm": [736, 860, 936, 1116, 3080, 3596], "their_zero_point_energy_eV": {"H": 0.64, "D": 0.453}}, "higher_forms_with_the_passivant": {"charge +5": {"r²SCAN": [{"eV_higher": 0.2, "net_spin_moment_mu_B": 0, "new_bonds_angstrom": {"Ga109–O153": 2.14, "Ga138–O154": 1.98, "Ga139–O151": 1.95, "Ga139–O153": 2.06, "Ga142–O153": 1.97, "O154–H286": 0.97, "O155–Al213": 1.97, "O157–H287": 0.97, "Al196–O225": 1.84, "Al211–O246": 1.78, "O212–Al228": 2.02, "Al214–O238": 1.96, "O217–Al276": 1.98, "Al253–O284": 1.83, "O267–Al276": 1.89}, "broken_bonds_angstrom": {"Ga136–O151": 3.23, "Ga139–O154": 2.91, "O153–Al196": 6.06, "O153–Al276": 4.46, "O154–Al275": 3.53, "O157–Al214": 2.36, "Al189–O267": 2.35, "Al196–O234": 2.81, "O197–Al275": 2.95, "Al211–O267": 3.12, "O212–Al230": 2.55, "O225–Al252": 3.24, "Al231–O284": 2.94, "O246–Al253": 3.25}}, {"eV_higher": 0.69, "net_spin_moment_mu_B": 0, "new_bonds_angstrom": {"Ga109–O153": 2.02, "Ga138–O154": 1.92, "Ga139–O151": 2.04, "Ga139–O153": 2.02, "Ga142–O153": 1.95, "O151–H287": 0.96, "O155–Al213": 1.96, "O157–H286": 0.97, "Al196–O225": 1.87, "Al211–O246": 1.8, "Al214–O238": 1.99, "Al253–O284": 1.84, "O267–Al276": 1.86}, "broken_bonds_angstrom": {"Ga136–O151": 3.23, "O151–Al230": 2.7, "O153–Al196": 6.03, "O153–Al276": 4.23, "O154–Al275": 3.38, "Al189–O267": 2.52, "Al196–O234": 2.69, "O197–Al275": 2.98, "Al211–O267": 3.16, "O225–Al252": 3.14, "Al231–O284": 2.95, "O246–Al253": 3.2}}, {"eV_higher": 0.93, "net_spin_moment_mu_B": 0, "new_bonds_angstrom": {"Ga109–O153": 2.02, "Ga138–O154": 1.89, "Ga139–O151": 1.99, "Ga139–O153": 2.03, "Ga142–O153": 1.94, "O151–H287": 0.99, "O155–Al228": 2.19, "O157–H286": 0.97, "O161–Al214": 2.03, "Al174–O177": 1.97, "Al196–O225": 1.96, "Al211–O246": 2.03, "O212–Al228": 2.06, "O217–Al276": 1.82}, "broken_bonds_angstrom": {"Ga136–O151": 3.33, "Ga139–O154": 2.34, "O151–Al230": 2.92, "O153–Al196": 5.94, "O153–Al276": 4.02, "O154–Al275": 3.7, "O177–Al200": 2.56, "Al189–O246": 2.43, "O197–Al275": 3.0, "Al203–O233": 2.7, "Al220–O282": 2.39, "O225–Al252": 3.15, "O237–Al240": 2.66}}, {"eV_higher": 1.44, "net_spin_moment_mu_B": 0, "new_bonds_angstrom": {"N64–Ga109": 2.32, "Ga138–O154": 1.96, "Ga139–O151": 1.86, "Ga139–O153": 2.11, "Ga142–O153": 2.08, "O153–H286": 0.97, "O154–H287": 0.98, "O155–Al213": 2.02, "O180–Al199": 2.08, "Al196–O225": 1.84, "Al211–O246": 1.79, "O212–Al228": 2.11, "O217–Al276": 1.96, "Al253–O284": 1.83, "O267–Al276": 1.9}, "broken_bonds_angstrom": {"Ga136–O151": 3.2, "Ga139–O154": 2.88, "O153–Al196": 6.03, "O153–Al276": 4.28, "O154–Al275": 3.53, "Al189–O267": 2.35, "Al196–O234": 2.7, "O197–Al275": 2.79, "Al211–O267": 3.11, "O225–Al252": 3.18, "Al231–O284": 3.05, "O246–Al253": 3.26}}, {"eV_higher": 1.66, "net_spin_moment_mu_B": 0, "new_bonds_angstrom": {"Ga109–O153": 2.0, "N123–H287": 1.03, "Ga138–O154": 1.96, "Ga139–O151": 2.09, "Ga139–O153": 2.11, "Ga142–O153": 2.01, "O151–H286": 0.97, "O155–Al213": 2.1, "Al174–O177": 2.01, "Al178–O217": 2.2, "Al196–O225": 1.81, "O212–Al228": 2.03, "O217–Al276": 1.89}, "broken_bonds_angstrom": {"Ga108–N123": 3.26, "Ga136–O151": 3.05, "O153–Al196": 6.24, "O153–Al276": 4.08, "O154–Al275": 3.33, "O177–Al200": 2.63, "Al182–O239": 2.58, "Al196–O234": 3.02, "O212–Al231": 2.34, "O225–Al252": 3.25}}, {"eV_higher": 2.93, "net_spin_moment_mu_B": 0, "new_bonds_angstrom": {"Ga109–O153": 2.21, "Ga138–O154": 2.03, "Ga139–O151": 1.78, "Ga142–O153": 2.05, "O153–H286": 0.97, "O154–H287": 0.98, "O155–Al213": 2.09, "Al174–O177": 2.09, "Al196–O225": 1.81, "O212–Al228": 2.0, "O217–Al276": 1.82}, "broken_bonds_angstrom": {"Ga136–O151": 3.26, "Ga139–O154": 2.96, "O153–Al196": 6.07, "O153–Al276": 4.27, "O154–Al275": 3.65, "O177–Al200": 2.58, "Al196–O234": 2.84, "O212–Al231": 2.35, "O225–Al252": 3.25}}]}, "charge +3": {"r²SCAN": [{"eV_higher": 0.4, "net_spin_moment_mu_B": 0, "new_bonds_angstrom": {"Ga109–H287": 1.87, "Ga138–O154": 2.03, "Ga139–O151": 1.88, "Ga142–H287": 1.73, "O155–Al213": 1.98, "O157–H286": 0.97, "Al178–O217": 2.13, "Al196–O225": 1.99, "O212–Al228": 2.02, "Al214–O238": 1.97}, "broken_bonds_angstrom": {"Ga136–O151": 2.81, "O154–Al275": 3.73, "Al196–O234": 3.33, "O212–Al230": 2.49, "O225–Al252": 3.18}}, {"eV_higher": 0.58, "net_spin_moment_mu_B": 0, "new_bonds_angstrom": {"Ga109–O153": 2.03, "N123–H287": 1.02, "Ga138–Al276": 2.45, "Ga139–O153": 2.06, "Ga142–O153": 1.94, "O155–Al213": 2.0, "O157–H286": 0.97, "Al178–O217": 2.22, "Al196–O225": 1.76, "Al214–O238": 2.02}, "broken_bonds_angstrom": {"Ga108–N123": 2.87, "O153–Al196": 5.88, "O153–Al276": 3.5, "Al196–O234": 3.11, "O225–Al252": 2.84}}, {"eV_higher": 0.67, "net_spin_moment_mu_B": 0, "new_bonds_angstrom": {"Ga138–H287": 1.71, "Ga139–O151": 2.02, "O153–H286": 0.98, "O155–Al213": 2.05, "Al178–O217": 2.13, "Al196–O225": 1.77, "O212–Al228": 2.1}, "broken_bonds_angstrom": {"O153–Al196": 3.26, "Al196–O234": 3.15, "O225–Al252": 3.05}}, {"eV_higher": 0.84, "net_spin_moment_mu_B": 0, "new_bonds_angstrom": {"Ga138–H287": 1.86, "Ga139–O151": 1.96, "Ga142–H287": 1.88, "O154–H286": 0.98, "O155–Al213": 2.07, "Al178–O217": 2.08, "Al196–O225": 1.92}, "broken_bonds_angstrom": {"O154–Al275": 2.9, "Al182–O239": 2.59, "Al196–O234": 3.16, "O225–Al252": 3.03}}, {"eV_higher": 1.17, "net_spin_moment_mu_B": 0, "new_bonds_angstrom": {"Ga109–O153": 2.05, "Ga138–Al276": 2.44, "Ga139–O151": 2.01, "Ga142–O153": 1.99, "O153–H286": 0.98, "O154–H287": 0.98, "O155–Al213": 2.06, "Al178–O217": 2.03, "Al196–O225": 1.78, "O212–Al228": 2.09}, "broken_bonds_angstrom": {"Ga138–O153": 2.53, "O153–Al196": 6.0, "O153–Al276": 3.67, "O154–Al275": 2.68, "Al182–O239": 2.57, "Al196–O234": 3.17, "O225–Al252": 3.08}}, {"eV_higher": 1.37, "net_spin_moment_mu_B": 0, "new_bonds_angstrom": {"Ga138–H287": 1.84, "Ga139–H287": 1.91, "O154–H286": 0.99, "O155–Al213": 2.22, "Al178–O217": 2.16}, "broken_bonds_angstrom": {"O154–Al275": 2.59, "Al182–O239": 2.59}}, {"eV_higher": 1.5, "net_spin_moment_mu_B": 0, "new_bonds_angstrom": {"Ga109–O153": 1.99, "N123–H286": 1.01, "N125–H287": 1.03, "Ga138–Al276": 2.44, "Ga138–H286": 1.92, "Ga139–O151": 1.98, "Ga142–O153": 1.96, "O155–Al213": 2.08, "Al178–O217": 2.12, "Al196–O225": 1.78}, "broken_bonds_angstrom": {"N123–Ga138": 2.91, "N125–Ga136": 2.48, "O153–Al196": 5.87, "O153–Al276": 3.65, "Al196–O234": 3.09, "O225–Al252": 3.04}}, {"eV_higher": 1.65, "net_spin_moment_mu_B": 0, "new_bonds_angstrom": {"Ga138–H287": 1.71, "Ga139–O151": 2.21, "O153–H286": 0.97, "O217–Al276": 1.98}}, {"eV_higher": 2.33, "net_spin_moment_mu_B": 0, "new_bonds_angstrom": {"N64–Ga109": 2.26, "N93–H286": 1.03, "Ga138–H287": 1.81, "Ga142–H287": 1.92}, "broken_bonds_angstrom": {"Ga78–N93": 2.66}}]}, "charge +2": {"HSE06": [{"eV_higher": 0.11, "net_spin_moment_mu_B": 1, "new_bonds_angstrom": {"Ga109–H287": 1.65, "Ga138–O154": 1.96, "Ga139–O151": 1.94, "O155–Al213": 1.98, "O157–H286": 0.97, "Al196–O225": 1.95, "O212–Al228": 1.98, "Al214–O238": 2.02}, "broken_bonds_angstrom": {"Ga136–O151": 3.19, "O154–Al275": 3.67, "Al196–O234": 3.31, "O197–Al275": 3.02, "O212–Al230": 2.68, "O225–Al252": 3.25}}], "r²SCAN": [{"eV_higher": 0.12, "net_spin_moment_mu_B": 1, "new_bonds_angstrom": {"Ga109–H287": 1.65, "Ga138–O154": 1.97, "Ga139–O151": 1.95, "O155–Al213": 1.98, "O157–H286": 0.97, "Al196–O225": 1.95, "O212–Al228": 1.98, "Al214–O238": 2.01}, "broken_bonds_angstrom": {"Ga136–O151": 3.17, "O154–Al275": 3.66, "Al196–O234": 3.29, "O197–Al275": 3.05, "O212–Al230": 2.68, "O225–Al252": 3.25}}, {"eV_higher": 0.16, "net_spin_moment_mu_B": 1, "new_bonds_angstrom": {"Ga109–H287": 1.84, "Ga138–H287": 1.66, "Ga139–O151": 2.09, "O153–H286": 0.98, "O155–Al213": 2.03, "Al178–O217": 2.14, "Al196–O225": 1.77}, "broken_bonds_angstrom": {"O153–Al196": 3.32, "Al196–O234": 3.11, "O225–Al252": 3.04}}, {"eV_higher": 0.31, "net_spin_moment_mu_B": 1, "new_bonds_angstrom": {"Ga109–H287": 1.8, "Ga139–O151": 1.98, "Ga142–H287": 1.78, "O154–H286": 0.98, "O155–Al213": 2.09, "Al178–O217": 2.08, "Al196–O225": 1.95}, "broken_bonds_angstrom": {"O154–Al275": 2.84, "Al182–O239": 2.59, "Al196–O234": 3.2, "O225–Al252": 3.02}}, {"eV_higher": 0.41, "net_spin_moment_mu_B": 1, "new_bonds_angstrom": {"Ga138–H287": 1.62, "Ga139–O151": 1.99, "O154–H286": 0.98, "O155–Al213": 2.09, "Al178–O217": 2.08, "Al196–O225": 1.96}, "broken_bonds_angstrom": {"O154–Al275": 2.74, "Al182–O239": 2.58, "Al196–O234": 3.15, "O225–Al252": 3.02}}, {"eV_higher": 0.44, "net_spin_moment_mu_B": 1, "new_bonds_angstrom": {"Ga109–H287": 1.86, "Ga138–H286": 1.61, "Ga139–O151": 2.11, "Ga139–O153": 2.14, "Ga142–O153": 2.0, "O153–H287": 1.08, "O155–Al213": 2.05, "Al178–O217": 2.16, "Al196–O225": 1.77, "O212–Al228": 2.12, "Al276–H286": 1.74}, "broken_bonds_angstrom": {"O153–Al196": 5.57, "O153–Al276": 3.08, "Al196–O234": 3.08, "O225–Al252": 3.01}}, {"eV_higher": 0.69, "net_spin_moment_mu_B": 1, "new_bonds_angstrom": {"Ga109–H287": 1.93, "Ga138–H287": 1.71, "O154–H286": 0.99, "Al178–O217": 2.27}, "broken_bonds_angstrom": {"O154–Al275": 2.34}}]}, "charge +1": {"r²SCAN": [{"eV_higher": 0.28, "net_spin_moment_mu_B": 0, "new_bonds_angstrom": {"Ga109–H286": 1.71, "Ga138–H287": 1.67, "Ga139–H287": 1.74, "Ga142–H286": 1.72}}, {"net_spin_moment_mu_B": 0, "new_bonds_angstrom": {"Ga109–H286": 1.7, "Ga138–H287": 1.77, "Ga139–H286": 1.82, "Ga142–H287": 1.73, "O155–Al213": 2.2, "Al178–O217": 2.17}}, {"eV_higher": 0.95, "net_spin_moment_mu_B": 0, "new_bonds_angstrom": {"Ga109–H287": 1.71, "Ga138–H287": 1.72, "Ga139–Ga142": 2.72, "O154–H286": 0.98, "O217–Al276": 2.08}, "broken_bonds_angstrom": {"Ga139–O154": 2.44}}, {"eV_higher": 1.0, "net_spin_moment_mu_B": 0, "new_bonds_angstrom": {"Ga109–Ga142": 2.76, "Ga138–H287": 1.59, "Ga139–O151": 2.09, "O154–H286": 0.98, "O155–Al213": 2.11, "Al178–O217": 2.07, "Al196–O225": 1.92}, "broken_bonds_angstrom": {"O154–Al275": 2.48, "Al182–O239": 2.58, "Al196–O234": 3.22, "O225–Al252": 3.0}}, {"eV_higher": 1.52, "net_spin_moment_mu_B": 0, "new_bonds_angstrom": {"Ga109–Ga138": 2.73, "N128–H287": 1.01, "Ga139–Ga142": 2.39, "O157–H286": 0.98, "Al214–O238": 1.95}, "broken_bonds_angstrom": {"N128–Ga142": 3.07, "O238–Al279": 2.37}}, {"eV_higher": 1.56, "net_spin_moment_mu_B": 0, "new_bonds_angstrom": {"Ga109–Ga138": 2.72, "Ga139–Ga142": 2.66, "O154–H286": 1.06, "O155–Al213": 2.14, "O157–H287": 0.97, "Al214–O238": 1.98}, "broken_bonds_angstrom": {"Ga139–O154": 2.75, "O197–Al275": 2.68}}, {"eV_higher": 1.95, "net_spin_moment_mu_B": 0, "new_bonds_angstrom": {"Ga109–Ga138": 2.56, "Ga138–Ga139": 2.86, "Ga139–Ga142": 2.7, "O153–H286": 0.97, "O154–H287": 0.97, "O217–Al276": 1.95}, "broken_bonds_angstrom": {"Ga139–O154": 2.6}}]}, "charge 0": {"HSE06": [{"eV_higher": 0.2, "net_spin_moment_mu_B": 1, "new_bonds_angstrom": {"Ga109–H286": 1.64, "Ga138–H287": 1.7, "Ga139–H286": 1.92, "Ga142–H287": 1.8, "O155–Al213": 2.16, "Al178–O217": 2.15}, "broken_bonds_angstrom": {"Al196–O234": 2.48}}], "r²SCAN": [{"eV_higher": 0.14, "net_spin_moment_mu_B": 1, "new_bonds_angstrom": {"Ga109–H286": 1.64, "Ga138–H287": 1.63, "Ga139–H287": 1.72, "Ga142–H286": 1.75}}, {"eV_higher": 0.19, "net_spin_moment_mu_B": 1, "new_bonds_angstrom": {"Ga109–H286": 1.64, "Ga138–H287": 1.7, "Ga139–H286": 1.88, "Ga142–H287": 1.77, "O155–Al213": 2.16, "Al178–O217": 2.15}, "broken_bonds_angstrom": {"Al196–O234": 2.43}}, {"eV_higher": 0.24, "net_spin_moment_mu_B": 1, "new_bonds_angstrom": {"Ga109–H287": 1.61, "Ga138–H286": 1.88, "Ga142–H286": 1.65, "O155–Al213": 2.16, "Al178–O217": 2.16}}, {"eV_higher": 0.76, "net_spin_moment_mu_B": 1, "new_bonds_angstrom": {"Ga109–H287": 1.63, "Ga138–Ga139": 2.6, "Ga142–H287": 1.85, "O154–H286": 0.97, "O155–Al213": 2.18}, "broken_bonds_angstrom": {"Ga139–O154": 2.59}}, {"eV_higher": 0.87, "net_spin_moment_mu_B": 1, "new_bonds_angstrom": {"N125–H287": 1.02, "N128–H286": 1.01, "Ga138–Ga139": 2.41, "Ga139–Ga142": 2.42, "O155–Al213": 2.23}, "broken_bonds_angstrom": {"N125–Ga139": 3.08, "N128–Ga142": 3.32}}, {"eV_higher": 0.99, "net_spin_moment_mu_B": 1, "new_bonds_angstrom": {"Ga109–Ga138": 2.58, "Ga138–Ga139": 2.71, "Ga139–H287": 1.89, "Ga142–H287": 1.58, "O153–H286": 0.97, "O155–Al228": 2.19, "Al174–O177": 2.15, "O217–Al276": 1.99}, "broken_bonds_angstrom": {"O177–Al200": 2.85}}, {"eV_higher": 1.23, "net_spin_moment_mu_B": 1, "new_bonds_angstrom": {"Ga109–Ga142": 2.78, "Ga138–Ga139": 2.71, "Ga139–Ga142": 2.76, "O154–H286": 1.04, "O155–Al213": 2.09, "O157–H287": 0.97, "Al214–O238": 2.01}, "broken_bonds_angstrom": {"Ga139–O154": 2.94, "O197–Al275": 2.82}}, {"eV_higher": 1.48, "net_spin_moment_mu_B": 1, "new_bonds_angstrom": {"Ga109–Ga138": 2.69, "N128–H287": 1.03, "Ga138–Ga142": 2.8, "Ga139–Ga142": 2.41, "O155–Al228": 2.19, "O157–H286": 0.97, "Al174–O177": 2.28, "Al178–O217": 2.07, "O212–Al228": 2.12}, "broken_bonds_angstrom": {"N128–Ga142": 2.98, "Ga142–O157": 2.45, "O177–Al200": 3.0}}, {"eV_higher": 1.75, "net_spin_moment_mu_B": 1, "new_bonds_angstrom": {"Ga109–Ga139": 2.56, "Ga138–Ga139": 2.57, "Ga139–Ga142": 2.56, "O153–H286": 0.97, "O154–H287": 0.98, "O155–Al228": 2.17, "Al174–O177": 2.19, "O217–Al276": 1.9}, "broken_bonds_angstrom": {"Ga139–O154": 2.89, "O177–Al200": 2.81}}]}, "charge −1": {"HSE06": [{"eV_higher": 0.06, "net_spin_moment_mu_B": 0, "new_bonds_angstrom": {"Ga109–H286": 1.58, "Ga138–Ga139": 2.61, "Ga139–H287": 1.94, "Ga142–H286": 1.89, "Ga142–H287": 1.59, "Al174–O177": 2.23, "Al178–O217": 2.03}, "broken_bonds_angstrom": {"O177–Al200": 2.85}}], "r²SCAN": [{"eV_higher": 0.07, "net_spin_moment_mu_B": 0, "new_bonds_angstrom": {"Ga109–H286": 1.58, "Ga138–Ga139": 2.6, "Ga139–H287": 1.89, "Ga142–H286": 1.86, "Ga142–H287": 1.59, "Al174–O177": 2.23, "Al178–O217": 2.04}, "broken_bonds_angstrom": {"O177–Al200": 2.86}}, {"eV_higher": 0.13, "net_spin_moment_mu_B": 0, "new_bonds_angstrom": {"Ga109–H286": 1.59, "Ga138–Ga139": 2.6, "Ga139–H287": 1.77, "Ga142–H286": 1.83, "Ga142–H287": 1.61}}, {"eV_higher": 0.32, "net_spin_moment_mu_B": 0, "new_bonds_angstrom": {"Ga109–H286": 1.61, "Ga138–H286": 1.87, "Ga138–H287": 1.63, "Ga139–Ga142": 2.63, "Ga142–H287": 1.94, "O155–Al213": 2.14, "Al178–O217": 2.14}, "broken_bonds_angstrom": {"Al196–O234": 2.65}}, {"eV_higher": 0.4, "net_spin_moment_mu_B": 0, "new_bonds_angstrom": {"Ga109–Ga138": 2.67, "Ga138–H286": 1.66, "Ga139–H286": 1.57, "Ga142–H287": 1.58, "Al174–O177": 2.25, "Al178–O217": 2.04}, "broken_bonds_angstrom": {"O177–Al200": 2.82, "Al182–O239": 2.57}}, {"eV_higher": 1.83, "net_spin_moment_mu_B": 0, "new_bonds_angstrom": {"Ga109–Ga142": 2.46, "N125–Ga142": 2.17, "N128–H287": 1.02, "Ga138–Ga139": 2.49, "Ga139–Ga142": 2.26, "O155–Al213": 2.05, "O157–H286": 0.97, "Al196–O225": 2.09, "Al214–O238": 2.12}, "broken_bonds_angstrom": {"N125–Ga139": 3.11, "N128–Ga142": 3.44, "Ga142–O157": 3.1, "Al196–O234": 2.8}}, {"eV_higher": 2.07, "net_spin_moment_mu_B": 0, "new_bonds_angstrom": {"Ga109–Ga138": 2.45, "N123–H287": 1.02, "N128–H286": 1.03, "Ga138–Ga139": 2.33, "Ga138–Ga142": 2.64, "Ga139–Ga142": 2.81, "Ga142–H286": 1.92}, "broken_bonds_angstrom": {"N123–Ga138": 2.96, "N128–Ga142": 2.9}}, {"eV_higher": 2.27, "net_spin_moment_mu_B": 0, "new_bonds_angstrom": {"Ga109–Ga138": 2.65, "Ga138–Ga139": 2.62, "Ga139–Ga142": 2.57, "O153–H286": 0.97, "O155–Al213": 2.0, "O157–H287": 0.97, "Al196–O225": 1.93, "Al214–O238": 2.11}, "broken_bonds_angstrom": {"Ga138–O153": 2.58, "Al196–O234": 2.95}}, {"eV_higher": 2.31, "net_spin_moment_mu_B": 0, "new_bonds_angstrom": {"Ga109–Ga139": 2.6, "Ga138–Ga139": 2.56, "Ga139–Ga142": 2.47, "O153–H287": 0.96, "O154–H286": 0.98, "O155–Al213": 2.07, "Al196–O225": 1.9}, "broken_bonds_angstrom": {"Ga138–O153": 2.42, "Ga139–O154": 2.71, "Al196–O234": 2.96}}]}, "charge −2": {"r²SCAN": [{"eV_higher": 0.03, "net_spin_moment_mu_B": 1, "new_bonds_angstrom": {"Ga138–Ga139": 2.81, "Ga138–H286": 1.79, "Ga139–H287": 1.69, "Ga142–H286": 1.76, "Ga142–H287": 1.68, "O155–Al228": 2.28, "Al174–O177": 2.19, "Al178–O217": 2.01}, "broken_bonds_angstrom": {"O177–Al200": 2.9}}, {"net_spin_moment_mu_B": 1, "new_bonds_angstrom": {"Ga109–H286": 1.72, "Ga138–Ga139": 2.7, "Ga138–H287": 1.87, "Ga142–H286": 1.73, "Ga142–H287": 1.66, "O155–Al228": 2.27, "Al174–O177": 2.21, "Al178–O217": 2.02}, "broken_bonds_angstrom": {"O177–Al200": 2.86}}, {"eV_higher": 0.45, "net_spin_moment_mu_B": 1, "new_bonds_angstrom": {"Ga109–H286": 1.59, "Ga138–H286": 1.88, "Ga139–Ga142": 2.7, "O155–Al228": 2.21, "Al174–O177": 2.08, "Al178–O217": 1.96, "O185–Al236": 2.04, "Al214–H287": 1.85}, "broken_bonds_angstrom": {"O177–Al200": 2.99, "Al182–O239": 2.61, "O185–Al255": 2.96, "Al196–O234": 2.49, "O237–Al240": 2.56}}]}, "charge −3": {"r²SCAN": [{"eV_higher": 0.3, "net_spin_moment_mu_B": 0, "new_bonds_angstrom": {"Ga138–H286": 1.63, "Ga139–Ga142": 2.64, "Ga139–H286": 1.67, "Ga142–H287": 1.86, "O155–Al228": 2.25, "Al174–O177": 2.08, "Al178–O217": 1.97, "O185–Al236": 2.01}, "broken_bonds_angstrom": {"O177–Al200": 2.98, "Al182–O239": 2.63, "O185–Al255": 2.98, "Al196–O234": 2.6, "O237–Al240": 2.58, "O267–Al275": 2.43}}, {"eV_higher": 0.36, "net_spin_moment_mu_B": 0, "new_bonds_angstrom": {"Ga138–Ga139": 2.58, "Ga138–H287": 1.78, "Ga139–H286": 1.67, "Ga142–H286": 1.71, "Ga142–H287": 1.79, "O155–Al213": 2.1}, "broken_bonds_angstrom": {"Al196–O234": 2.51}}, {"eV_higher": 0.51, "net_spin_moment_mu_B": 0, "new_bonds_angstrom": {"Ga109–Ga139": 2.59, "Ga138–Ga142": 2.76, "Ga138–H286": 1.74, "Ga139–H286": 1.68, "Ga139–H287": 1.72, "Ga142–H287": 1.74, "Al174–O177": 2.12, "Al178–O217": 2.01, "O185–Al236": 2.0}, "broken_bonds_angstrom": {"Ga139–O154": 3.03, "O177–Al200": 3.03, "Al182–O239": 2.58, "O185–Al255": 2.87, "O237–Al240": 2.62, "O267–Al275": 2.57}}, {"net_spin_moment_mu_B": 0, "new_bonds_angstrom": {"Ga109–Ga138": 2.68, "Ga109–H286": 1.81, "Ga138–Ga139": 2.67, "Ga138–H287": 1.75, "Ga142–H286": 1.67, "Ga142–H287": 1.69}, "broken_bonds_angstrom": {"Ga139–O154": 2.47, "O267–Al275": 2.47}}]}}, "charges_tried_and_not_held_with_the_passivant": {"HSE06": {"+4": "an electron lay in the stack's own empty states, wholly or in part"}, "r²SCAN": {"+4": "an electron lay in the stack's own empty states, wholly or in part", "−4": "an electron lay in the stack's own empty states, wholly or in part"}}, "run_times": ["r²SCAN relaxation in our DFT code, 99 runs (284 to 286 atoms): 75 to 1,742 s each on 16 vCPUs (AMD EPYC, AMD EPYC 9755, AMD EPYC 9R45, Intel Xeon, Intel Xeon 6975P-C).", "search of the defect's forms with the learned potential PET-MAD, 6 runs (284 to 286 atoms): 174 to 578 s each on 16 vCPUs (AMD EPYC, Intel Xeon).", "r²SCAN single point with a search for lower states in our DFT code, 5 runs (284 to 286 atoms): 141 to 457 s each on 16 vCPUs (AMD EPYC, AMD EPYC 9755, Intel Xeon).", "r²SCAN rough single points on the proposed forms in our DFT code, 15 runs (284 to 286 atoms): 106 to 635 s each on 16 vCPUs (AMD EPYC, AMD EPYC 9755, Intel Xeon, Intel Xeon 6975P-C).", "relaxations with a learned potential, and not DFT, 36 runs (284 to 286 atoms): 6 to 31 s each on one shared H100.", "r²SCAN single point with a search for lower states in our DFT code, 17 runs (284 to 286 atoms): 12 to 23 s each on one H100.", "r²SCAN relaxation in our DFT code, 92 runs (284 to 286 atoms): 11 to 39 s each on one H100.", "HSE06 relaxation in our DFT code, 4 runs (285 to 286 atoms): 310 to 690 s each on 16 vCPUs (AMD EPYC, Intel Xeon).", "HSE06 single point with a search for lower states in our DFT code, 4 runs (285 to 286 atoms): 611 to 1,440 s each on 32 vCPUs (AMD EPYC, Intel Xeon).", "HSE06 relaxation in our DFT code, 22 runs (284 to 286 atoms): 17 to 51 s each on one H100.", "HSE06 single point with a search for lower states in our DFT code, 16 runs (284 to 286 atoms): 38 to 80 s each on one H100.", "HISS single point with a search for lower states in our DFT code, 15 runs (284 to 286 atoms): 54 to 135 s each on one H100.", "HISS single point with a search for lower states in our DFT code (285 atoms): 607 s on 32 vCPUs (AMD EPYC).", "TASK single point with a search for lower states in our DFT code, 15 runs (284 to 286 atoms): 13 to 19 s each on one H100.", "TASK single point with a search for lower states in our DFT code (285 atoms): 132 s on 16 vCPUs (AMD EPYC).", "r²SCAN displacements of hydrogen in our DFT code (286 atoms): 657 s on 16 vCPUs (AMD EPYC).", "HSE06 relaxation in our DFT code (286 atoms): 382 s on 32 vCPUs (AMD EPYC)."]}